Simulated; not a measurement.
{"material": "R-3c AlF₃(01-12) on Pnma GeSe(100)", "family": "junctions of semiconductors and insulators", "design": {"substrate": "GeSe", "film": "AlF3", "fit": 1}, "method": "One abrupt interface between two stoichiometric slabs in vacuum, at 0 K, with the film strained to the substrate. Indices are on the axes of each space group's standard setting. Each crystal was relaxed beforehand in r²SCAN+rVV10 in VASP. The learned potential PET-MAD ranked its faces and endings, and with D3 chose the arrangement, and but for magnetic metals and some other magnets set the film's thinning and inner displacements and each slab's far face, which DFT holds as they are. r²SCAN+rVV10 in our DFT code (PAW, 480 eV, dipole correction) relaxed up to 6 Å on each side of the interface, and the same atoms of each slab alone, for up to three pairs of endings. The values are those of the pair with the highest work of separation less the cost of its two cuts, which is the potential's less what the bare slabs gain in DFT. Band edges are those of the unstrained bulk crystals in HSE06, plus any spin–orbit shift from r²SCAN in VASP, lined up by the atoms' potentials in each slab's middle, and followed to the interface along any field there.", "check_against_measurements": {"summary": "The valence offsets were compared with published measurements on 103 pairs, whatever face was measured, and the conduction offsets on 40, many of them derived from measured gaps. They were 0.91 and 0.93 eV off (root mean square). Half of the valence offsets were within 0.38 eV, but 19 missed by over 1 eV, and the worst by 3.9 eV. Sorted afterwards, those with a face that is said to be made neutral by a partly filled plane, or with a warning of a field, did no better than predicting no change, and those with a gap of over 6 eV were about 1.2 eV off. The work and the dipole are unchecked. About a fifth of the library was added after this comparison: most of its magnets, ordered alloys and semimetals, every crystal of over 24 atoms, and those with Pr, Nd or a noble gas.", "properties": {"valence offset": {"bar": "missed, with a mean error in a change of 0.92 eV, against a bar of 0.35 and 1.76 for predicting no change", "least_change_taken_as_resolved": "0.95 eV"}, "conduction offset": {"bar": "missed, with a mean error in a change of 0.70 eV, against a bar of 0.35 and 1.42 for predicting no change", "least_change_taken_as_resolved": "0.95 eV"}}}, "known_limit": "Our DFT code often warns that a k-mesh, which is shifted off Γ, lacks the crystal's symmetry. For 107 bulk crystals with that warning, the HSE06 gaps were within 0.1 eV of VASP's. Its effect on the slabs is untested.", "warnings": ["Nothing tests how far the two crystals would react in time, or whether this interface could be grown. Other faces, endings or oxygen contents can give very different values."], "caution": "Some of these results are doubtful; see the notes after them.", "substrate": {"formula": "GeSe", "space_group": "Pnma", "lattice_lengths_A": [10.904, 3.785, 4.571], "face": "(100)", "cells_in_the_ending": 1, "outer_planes_before_relaxing": "GeSe, GeSe at 2.6 Å", "on_the_relaxed_bare_face": "each element's outermost atom lies at a depth of 0.0 Å for Ge and 0.2 Å for Se", "hse06_gap_eV": 1.33, "r2scan_rvv10_gap_without_spin_orbit_coupling_eV": 1.04, "spin_orbit_coupling_included": true, "bare_ionisation_energy_eV": 4.96, "bare_electron_affinity_eV": 3.63}, "film": {"formula": "AlF3", "space_group": "R-3c", "lattice_lengths_A": [4.795, 4.795, 12.48], "face": "(01-12)", "cells_in_the_ending": 1, "outer_planes_before_relaxing": "F, F₂ at 1.4 Å, Al₂ at 1.7 Å, F₂ at 2.1 Å (the cut goes through a plane of F₂, and leaves it partly filled, with F)", "on_the_relaxed_bare_face": "each element's outermost atom lies at a depth of 0.0 Å for F and 1.5 Å for Al", "note": "The lattice lengths are the unstrained crystal's, and the bare levels the strained film's.", "hse06_gap_eV": 10.75, "r2scan_rvv10_gap_without_spin_orbit_coupling_eV": 9.22, "spin_orbit_coupling_included": false, "bare_ionisation_energy_eV": 13.57, "bare_electron_affinity_eV": 2.82}, "fit": "3 cells of AlF₃(01-12) on 4 of GeSe(100), with [2-1-10] along [001], in 69.2 Å² and 224 atoms; the film is strained by +1.0% and −4.7% in the plane and −0.9% along its normal", "values": {"valence_offset_eV": -8.71, "conduction_offset_eV": 0.71, "work_of_separation_J_per_m2": 0.2, "shortest_distance_across_A": 2.83, "interface_dipole_eV": -0.1, "alignment": "straddling (type I), with the lower conduction edge in GeSe and the higher valence edge in GeSe"}, "standard_errors": {}, "definitions": {"valence_offset_eV": "The film's valence edge less the substrate's.", "conduction_offset_eV": "The film's conduction edge less the substrate's.", "work_of_separation_J_per_m2": "The energy to part the interface into two relaxed slabs, with the film still strained.", "shortest_distance_across_A": "The shortest distance between an atom of the substrate and one of the film.", "interface_dipole_eV": "How far joining raises the film's levels against the substrate's, from where a common vacuum level puts them."}, "search": ["the learned potential PET-MAD, with D3's dispersion, relaxed 32 placings, and has a work of separation of 0.38 J/m² for this one", "GeSe ends, before relaxing and in one cell of its face, in GeSe, GeSe at 2.6 Å", "AlF₃ ends, before relaxing and in one cell of its face, in F, F₂ at 1.4 Å, Al₂ at 1.7 Å, F₂ at 2.1 Å (the cut goes through a plane of F₂, and leaves it partly filled, with F)"], "other_endings": [], "bonding": "shortest distance across 2.83 Å (F–Ge, the film's atom first); contacts within 1.17 times their covalent radii and 0.7 Å of both atoms' shortest: none", "structure": {"cell_A": [[0.0, 4.571, 0.0], [-15.142, 0.0, 0.0], [0.0, 0.0, 61.44]], "symbols": "Ge Se Se Ge Ge Se Se Ge Ge Se Se Ge Ge Se Se Ge Ge Se Se Ge Ge Se Se Ge Ge Se Se Ge Ge Se Se Ge Ge Se Se Ge Ge Se Se Ge Ge Se Se Ge Ge Se Se Ge Ge Se Se Ge Ge Se Se Ge Ge Se Se Ge Ge Se Se Ge Ge Se Se Ge Ge Se Se Ge Ge Se Se Ge Ge Se Se Ge F F F Al Al F F F F F F Al Al F F F F F F Al Al F F F F F F Al Al F F F F F F Al Al F F F F F F Al Al F F F F F F Al Al F F F F F F Al Al F F F F F F Al Al F F F F F F Al Al F F F F F F Al Al F F F F F F Al Al F F F F F F Al Al F F F F F F Al Al F F F F F F Al Al F F F F F F Al Al F F F F F F Al Al F F F F F F Al Al F F F", "substrate_atoms": 80, "positions_from_the_learned_potential_A": [[-8.52, 2.82, 6.82], [-10.41, 4.54, 7.03], [-8.52, 2.26, 9.29], [-10.41, 0.55, 9.51], [-8.52, 4.04, 12.34], [-10.41, 2.34, 12.6], [-8.52, 0.05, 14.83], [-10.41, 1.75, 15.1], [-8.52, 2.82, 17.79], [-10.41, 4.52, 18.06], [-8.52, 2.23, 20.28], [-10.41, 0.53, 20.55], [-8.52, 4.04, 23.24], [-10.41, 2.34, 23.51], [-8.52, 0.05, 25.74], [-10.41, 1.75, 26.0], [-8.46, 2.89, 28.8], [-10.36, 0.02, 29.04], [-8.46, 2.33, 31.26], [-10.33, 0.61, 31.53], [-4.74, 2.82, 6.82], [-6.63, 4.54, 7.03], [-4.73, 2.26, 9.29], [-6.63, 0.55, 9.51], [-4.73, 4.04, 12.34], [-6.62, 2.34, 12.6], [-4.73, 0.05, 14.83], [-6.62, 1.75, 15.1], [-4.73, 2.82, 17.79], [-6.62, 4.52, 18.06], [-4.73, 2.23, 20.28], [-6.62, 0.53, 20.55], [-4.73, 4.04, 23.24], [-6.62, 2.34, 23.51], [-4.73, 0.05, 25.74], [-6.62, 1.75, 26.0], [-4.67, 2.88, 28.84], [-6.57, 0.03, 29.04], [-4.68, 2.31, 31.31], [-6.59, 0.61, 31.53], [-0.95, 2.82, 6.82], [-2.84, 4.54, 7.03], [-0.95, 2.26, 9.29], [-2.84, 0.55, 9.51], [-0.95, 4.04, 12.34], [-2.84, 2.34, 12.6], [-0.95, 0.05, 14.83], [-2.84, 1.75, 15.1], [-0.95, 2.82, 17.79], [-2.84, 4.52, 18.06], [-0.95, 2.23, 20.28], [-2.84, 0.53, 20.55], [-0.95, 4.04, 23.24], [-2.84, 2.34, 23.51], [-0.95, 0.05, 25.74], [-2.84, 1.75, 26.0], [-0.89, 2.86, 28.93], [-2.77, 0.02, 29.02], [-0.89, 2.3, 31.44], [-2.81, 0.56, 31.54], [-12.31, 2.82, 6.82], [-14.2, 4.54, 7.03], [-12.3, 2.26, 9.29], [-14.2, 0.55, 9.51], [-12.3, 4.04, 12.34], [-14.2, 2.34, 12.6], [-12.3, 0.05, 14.83], [-14.2, 1.75, 15.1], [-12.3, 2.82, 17.79], [-14.2, 4.52, 18.06], [-12.3, 2.23, 20.28], [-14.2, 0.53, 20.55], [-12.3, 4.04, 23.24], [-14.2, 2.34, 23.51], [-12.3, 0.05, 25.74], [-14.2, 1.75, 26.0], [-12.26, 2.87, 28.85], [-14.15, 0.01, 29.01], [-12.25, 2.31, 31.33], [-14.12, 0.56, 31.54], [-14.69, 2.28, 54.62], [-13.75, 4.34, 53.34], [-11.28, 3.88, 53.39], [-14.81, 2.89, 53.07], [-12.31, 0.55, 52.72], [-10.87, 1.53, 52.51], [-13.27, 2.01, 52.51], [-12.42, 4.53, 51.09], [-14.94, 3.41, 51.23], [-11.54, 2.0, 49.87], [-14.06, 1.45, 49.87], [-12.55, 0.59, 49.41], [-15.07, 2.88, 49.49], [-13.56, 3.73, 49.04], [-11.04, 4.29, 49.03], [-0.02, 2.33, 47.73], [-12.66, 1.14, 47.73], [-14.27, 4.29, 46.41], [-11.75, 3.74, 46.42], [-0.14, 2.87, 46.01], [-12.75, 0.59, 46.02], [-11.23, 1.45, 45.62], [-13.76, 2.0, 45.61], [-12.84, 0.04, 44.3], [-0.24, 3.43, 44.3], [-11.95, 2.01, 42.99], [-14.47, 1.45, 42.99], [-12.95, 0.59, 42.59], [-0.34, 2.87, 42.59], [-13.96, 3.73, 42.19], [-11.43, 4.29, 42.18], [-0.42, 2.33, 40.87], [-13.06, 1.14, 40.87], [-14.72, 4.33, 39.57], [-12.22, 3.75, 39.56], [-0.58, 2.89, 39.22], [-13.2, 0.61, 39.15], [-11.68, 1.48, 38.72], [-14.21, 2.04, 38.71], [-13.34, 0.06, 37.37], [-0.71, 3.54, 37.51], [-12.38, 1.96, 36.11], [-15.02, 1.47, 36.09], [-13.47, 0.59, 35.61], [-0.84, 2.94, 35.91], [-14.55, 3.72, 35.24], [-11.96, 4.17, 35.2], [-13.58, 1.22, 34.04], [-9.65, 2.28, 54.62], [-8.7, 4.34, 53.34], [-6.23, 3.88, 53.39], [-9.77, 2.89, 53.07], [-7.26, 0.55, 52.72], [-5.82, 1.53, 52.51], [-8.22, 2.01, 52.51], [-7.37, 4.53, 51.09], [-9.89, 3.41, 51.23], [-6.5, 2.0, 49.87], [-9.01, 1.45, 49.87], [-7.5, 0.59, 49.41], [-10.02, 2.88, 49.49], [-8.51, 3.73, 49.04], [-5.99, 4.29, 49.03], [-10.12, 2.33, 47.73], [-7.61, 1.14, 47.73], [-9.23, 4.29, 46.41], [-6.7, 3.74, 46.42], [-10.23, 2.87, 46.01], [-7.71, 0.59, 46.02], [-6.19, 1.45, 45.62], [-8.71, 2.0, 45.61], [-7.79, 0.04, 44.3], [-10.34, 3.43, 44.3], [-6.9, 2.01, 42.99], [-9.42, 1.45, 42.99], [-7.91, 0.59, 42.59], [-10.43, 2.87, 42.59], [-8.91, 3.73, 42.19], [-6.39, 4.29, 42.18], [-10.52, 2.33, 40.87], [-8.01, 1.14, 40.87], [-9.67, 4.33, 39.57], [-7.17, 3.75, 39.56], [-10.67, 2.89, 39.22], [-8.15, 0.61, 39.14], [-6.63, 1.49, 38.72], [-9.16, 2.04, 38.71], [-8.29, 0.06, 37.36], [-10.81, 3.54, 37.52], [-7.34, 1.96, 36.08], [-9.98, 1.46, 36.08], [-8.43, 0.58, 35.59], [-10.93, 2.93, 35.92], [-9.5, 3.71, 35.25], [-6.9, 4.17, 35.2], [-8.53, 1.16, 34.01], [-4.6, 2.28, 54.62], [-3.65, 4.34, 53.34], [-1.18, 3.88, 53.39], [-4.72, 2.89, 53.07], [-2.22, 0.55, 52.72], [-0.77, 1.53, 52.51], [-3.18, 2.01, 52.51], [-2.32, 4.53, 51.09], [-4.84, 3.41, 51.23], [-1.45, 2.0, 49.87], [-3.97, 1.45, 49.87], [-2.46, 0.59, 49.41], [-4.97, 2.88, 49.49], [-3.46, 3.73, 49.04], [-0.94, 4.29, 49.03], [-5.07, 2.33, 47.73], [-2.56, 1.14, 47.73], [-4.18, 4.29, 46.41], [-1.65, 3.74, 46.42], [-5.18, 2.87, 46.01], [-2.66, 0.59, 46.02], [-1.14, 1.45, 45.62], [-3.66, 2.0, 45.61], [-2.75, 0.04, 44.3], [-5.29, 3.43, 44.3], [-1.86, 2.01, 42.99], [-4.38, 1.45, 42.99], [-2.86, 0.59, 42.59], [-5.38, 2.87, 42.59], [-3.86, 3.73, 42.19], [-1.34, 4.29, 42.18], [-5.47, 2.33, 40.87], [-2.96, 1.14, 40.87], [-4.62, 4.33, 39.57], [-2.12, 3.75, 39.56], [-5.63, 2.89, 39.22], [-3.11, 0.61, 39.15], [-1.58, 1.48, 38.72], [-4.12, 2.04, 38.71], [-3.24, 0.06, 37.37], [-5.76, 3.54, 37.52], [-2.29, 1.96, 36.09], [-4.93, 1.47, 36.11], [-3.38, 0.58, 35.61], [-5.88, 2.93, 35.92], [-4.45, 3.71, 35.26], [-1.87, 4.17, 35.19], [-3.51, 1.2, 34.04]], "relaxed_positions_A": [[-8.52, 2.82, 6.82], [-10.41, 4.54, 7.03], [-8.52, 2.26, 9.29], [-10.41, 0.55, 9.51], [-8.52, 4.04, 12.34], [-10.41, 2.34, 12.6], [-8.52, 0.05, 14.83], [-10.41, 1.75, 15.1], [-8.52, 2.82, 17.79], [-10.41, 4.52, 18.06], [-8.52, 2.23, 20.28], [-10.41, 0.53, 20.55], [-8.52, 4.04, 23.24], [-10.41, 2.34, 23.51], [-8.52, 0.05, 25.74], [-10.41, 1.75, 26.0], [-8.52, 2.8, 28.7], [-10.42, -0.07, 28.97], [-8.52, 2.22, 31.17], [-10.39, 0.51, 31.43], [-4.74, 2.82, 6.82], [-6.63, 4.54, 7.03], [-4.73, 2.26, 9.29], [-6.63, 0.55, 9.51], [-4.73, 4.04, 12.34], [-6.62, 2.34, 12.6], [-4.73, 0.05, 14.83], [-6.62, 1.75, 15.1], [-4.73, 2.82, 17.79], [-6.62, 4.52, 18.06], [-4.73, 2.23, 20.28], [-6.62, 0.53, 20.55], [-4.73, 4.04, 23.24], [-6.62, 2.34, 23.51], [-4.73, 0.05, 25.74], [-6.62, 1.75, 26.0], [-4.72, 2.79, 28.76], [-6.61, -0.07, 28.97], [-4.74, 2.2, 31.24], [-6.65, 0.51, 31.43], [-0.95, 2.82, 6.82], [-2.84, 4.54, 7.03], [-0.95, 2.26, 9.29], [-2.84, 0.55, 9.51], [-0.95, 4.04, 12.34], [-2.84, 2.34, 12.6], [-0.95, 0.05, 14.83], [-2.84, 1.75, 15.1], [-0.95, 2.82, 17.79], [-2.84, 4.52, 18.06], [-0.95, 2.23, 20.28], [-2.84, 0.53, 20.55], [-0.95, 4.04, 23.24], [-2.84, 2.34, 23.51], [-0.95, 0.05, 25.74], [-2.84, 1.75, 26.0], [-0.95, 2.77, 28.84], [-2.82, -0.07, 28.95], [-0.95, 2.17, 31.36], [-2.87, 0.44, 31.43], [-12.31, 2.82, 6.82], [-14.2, 4.54, 7.03], [-12.3, 2.26, 9.29], [-14.2, 0.55, 9.51], [-12.3, 4.04, 12.34], [-14.2, 2.34, 12.6], [-12.3, 0.05, 14.83], [-14.2, 1.75, 15.1], [-12.3, 2.82, 17.79], [-14.2, 4.52, 18.06], [-12.3, 2.23, 20.28], [-14.2, 0.53, 20.55], [-12.3, 4.04, 23.24], [-14.2, 2.34, 23.51], [-12.3, 0.05, 25.74], [-14.2, 1.75, 26.0], [-12.31, 2.79, 28.76], [-14.21, -0.07, 28.95], [-12.31, 2.19, 31.25], [-14.18, 0.44, 31.43], [-14.72, 2.29, 54.62], [-13.77, 4.35, 53.34], [-11.3, 3.89, 53.4], [-14.84, 2.89, 53.07], [-12.34, 0.56, 52.72], [-10.89, 1.54, 52.51], [-13.29, 2.02, 52.51], [-12.44, 4.54, 51.09], [-14.96, 3.42, 51.23], [-11.57, 2.0, 49.87], [-14.08, 1.45, 49.87], [-12.57, 0.6, 49.41], [-15.09, 2.89, 49.49], [-13.58, 3.74, 49.04], [-11.06, 4.29, 49.04], [-0.05, 2.33, 47.73], [-12.68, 1.15, 47.73], [-14.3, 4.3, 46.42], [-11.77, 3.75, 46.42], [-0.16, 2.88, 46.02], [-12.78, 0.59, 46.02], [-11.26, 1.46, 45.62], [-13.78, 2.01, 45.61], [-12.87, 0.05, 44.3], [-0.26, 3.43, 44.3], [-11.97, 2.01, 42.99], [-14.5, 1.46, 43.0], [-12.98, 0.59, 42.59], [-0.36, 2.88, 42.59], [-13.98, 3.74, 42.19], [-11.46, 4.29, 42.18], [-0.45, 2.33, 40.88], [-13.08, 1.15, 40.88], [-14.72, 4.32, 39.59], [-12.22, 3.76, 39.57], [-0.59, 2.9, 39.2], [-13.21, 0.61, 39.12], [-11.69, 1.49, 38.74], [-14.22, 2.04, 38.74], [-13.34, 0.07, 37.39], [-0.72, 3.53, 37.52], [-12.37, 1.95, 36.16], [-15.01, 1.48, 36.13], [-13.47, 0.6, 35.59], [-0.84, 2.93, 35.89], [-14.55, 3.74, 35.28], [-11.96, 4.18, 35.23], [-13.58, 1.28, 34.06], [-9.67, 2.29, 54.62], [-8.72, 4.35, 53.34], [-6.25, 3.89, 53.4], [-9.79, 2.89, 53.07], [-7.29, 0.56, 52.72], [-5.84, 1.54, 52.51], [-8.25, 2.02, 52.51], [-7.39, 4.54, 51.09], [-9.91, 3.42, 51.23], [-6.52, 2.0, 49.87], [-9.04, 1.45, 49.87], [-7.53, 0.6, 49.41], [-10.05, 2.89, 49.49], [-8.53, 3.74, 49.04], [-6.01, 4.29, 49.04], [-10.14, 2.33, 47.73], [-7.64, 1.15, 47.73], [-9.25, 4.3, 46.42], [-6.72, 3.75, 46.42], [-10.25, 2.88, 46.02], [-7.73, 0.59, 46.02], [-6.21, 1.46, 45.62], [-8.73, 2.01, 45.61], [-7.82, 0.05, 44.3], [-10.36, 3.43, 44.3], [-6.93, 2.01, 42.99], [-9.45, 1.46, 43.0], [-7.93, 0.59, 42.59], [-10.45, 2.88, 42.59], [-8.93, 3.74, 42.19], [-6.41, 4.29, 42.18], [-10.54, 2.33, 40.88], [-8.03, 1.15, 40.88], [-9.68, 4.33, 39.59], [-7.17, 3.76, 39.58], [-10.69, 2.9, 39.2], [-8.17, 0.61, 39.12], [-6.64, 1.49, 38.74], [-9.17, 2.04, 38.74], [-8.29, 0.07, 37.39], [-10.82, 3.53, 37.52], [-7.32, 1.96, 36.13], [-9.97, 1.47, 36.13], [-8.43, 0.6, 35.58], [-10.93, 2.93, 35.9], [-9.5, 3.73, 35.28], [-6.92, 4.17, 35.23], [-8.54, 1.22, 34.04], [-4.62, 2.29, 54.62], [-3.67, 4.35, 53.34], [-1.2, 3.89, 53.4], [-4.74, 2.89, 53.07], [-2.24, 0.56, 52.72], [-0.8, 1.54, 52.51], [-3.2, 2.02, 52.51], [-2.35, 4.54, 51.09], [-4.87, 3.42, 51.23], [-1.47, 2.0, 49.87], [-3.99, 1.45, 49.87], [-2.48, 0.6, 49.41], [-5.0, 2.89, 49.49], [-3.49, 3.74, 49.04], [-0.96, 4.29, 49.04], [-5.09, 2.33, 47.73], [-2.59, 1.15, 47.73], [-4.2, 4.3, 46.42], [-1.68, 3.75, 46.42], [-5.21, 2.88, 46.02], [-2.68, 0.59, 46.02], [-1.16, 1.46, 45.62], [-3.69, 2.01, 45.61], [-2.77, 0.05, 44.3], [-5.31, 3.43, 44.3], [-1.88, 2.01, 42.99], [-4.4, 1.46, 43.0], [-2.88, 0.59, 42.59], [-5.41, 2.88, 42.59], [-3.89, 3.74, 42.19], [-1.36, 4.29, 42.18], [-5.49, 2.33, 40.88], [-2.99, 1.15, 40.88], [-4.63, 4.33, 39.59], [-2.12, 3.77, 39.58], [-5.64, 2.9, 39.2], [-3.12, 0.61, 39.12], [-1.59, 1.49, 38.75], [-4.13, 2.04, 38.74], [-3.25, 0.07, 37.39], [-5.78, 3.53, 37.52], [-2.28, 1.96, 36.14], [-4.92, 1.48, 36.14], [-3.38, 0.61, 35.59], [-5.88, 2.93, 35.89], [-4.45, 3.74, 35.28], [-1.88, 4.18, 35.23], [-3.51, 1.28, 34.06]], "largest_force_eV_per_A": 0.115}, "notes_on_the_results": {"warnings": ["AlF₃'s bare levels, and so the dipole, are those of its partly filled plane, and may be far from a real surface's. So may the line-up, where the crystals hardly bond.", "The calculated cell of GeSe differs in shape from its measured one by over 5%, so the fit and the strains may not be the real crystal's."]}, "run_times": ["structure search with the learned potential PET-MAD and D3 (224 atoms): 1,222 s on 16 vCPUs (AMD EPYC).", "r²SCAN+rVV10 potentials and edges of a bulk crystal in our DFT code, 2 runs (8 atoms): 7 to 9 s each on 16 vCPUs (AMD EPYC).", "HSE06 band edges of a bulk crystal in our DFT code, 2 runs (8 atoms): 10 s each on 16 vCPUs (AMD EPYC, Intel Xeon).", "r²SCAN+rVV10 relaxation of a slab in our DFT code, 3 runs (80 to 224 atoms): 235 to 2,084 s each on 16 vCPUs (AMD EPYC, Intel Xeon).", "r²SCAN+rVV10 single point of a slab in our DFT code, 3 runs (80 to 224 atoms): 68 to 681 s each on 16 vCPUs (AMD EPYC, Intel Xeon)."]}